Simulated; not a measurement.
{"material": "amorphous Si₀.₇Hf₀.₃O₂ on 4H-SiC", "family": "amorphous insulators on GaN and silicon carbide", "design": {"channel": "4H-SiC", "host": "Si", "guest": "Hf", "share": 0.3, "nitrogen": 0}, "what": "one periodic stack of amorphous Si₀.₇Hf₀.₃O₂ and 4H-SiC(0001), with two interfaces", "formula": "Hf10C120H24O80Si144", "method": "Quenched from the melt with the learned potential PET-MAD, and partly relaxed in r²SCAN with the channel's inner planes held. The barriers use this stack's line-up, HSE06 edges for the channel, and dielectric-dependent PBE0 edges for the vibrating glass. The channel is two mirrored halves, whose backs are capped with hydrogen and face each other across a gap.", "check_against_measurements": {"summary": "Barriers for holes were compared with 18 photoemission values from three groups, mostly of simple oxides on GaN. A change of insulator within one group's values was 0.63 eV off, against 1.03 eV for predicting no change, but among the metal oxides alone it was hardly better than predicting no change. Barriers for electrons failed the same check (1.6 eV off, no better than no change), and oxynitrides, the interface's own dipole and the other properties are unchecked.", "properties": {"barrier for holes": {"bar": "missed, with an error in a change of 0.63 eV, where 0.5 was allowed and predicting no change gives 1.03", "least_change_taken_as_resolved": "0.65 eV"}}, "failed": {"barrier for electrons": "an error in a change of 1.63 eV, against a bar of 0.50 and 1.60 for predicting no change"}}, "known_limit": "Against 12 measured cases on GaN and SiC, ten of this method's conduction edges were within about 0.8 eV, as often high as low. MgO's was about 3 eV too low, and that of an oxide of Al and Ti 1.5 eV too high. So a change in the barrier for electrons between insulators was no better than predicting none.", "caveats": ["By our own rule, a cell is partly crystallised if its cations' strongest Bragg peak is over half a perfect crystal's. Glassy ones have 0.15 to 0.4 of it, and some lie between.", "The hybrid's gaps of these glasses can miss those of real films by about 2 eV either way. Silica's is 9.9 eV against a measured 8.9 (Afanas'ev and Stesmans, 2000), and MgO's barriers on GaN are 2.3 eV for holes and 0.1 for electrons, against a measured 1.2 and 2.8 (Supardan and colleagues, 2019)."], "against_photoemission": "This very pair wasn't compared. In the check's SiO₂ on 4H-SiC, the insulator's conduction edge over the channel's valence edge is 0.13 eV above one group's measured value, and the barrier for holes is 0.88 eV above one group's measured value. This design may miss by another amount.", "quench_ps": 13.8, "partly_crystallised": false, "strongest_bragg_peak_of_the_cations": 0.234, "barriers_ev": {"electrons": 3.279, "holes": 2.032}, "r2scan_gap_at_one_k_point_ev": 0.731, "largest_force_left_ev_angstrom": 0.075, "structure_from_learned_potential": {"lattice_angstrom": [[9.228, 5.328, 0.0], [-9.228, 5.328, 0.0], [0.0, 0.0, 45.511]], "sites_fractional": [["Si", 0.9943, 0.5022, 0.6026], ["Si", 0.1697, 0.8352, 0.6024], ["Si", 0.9991, 1.0, 0.6036], ["Si", 0.1691, 0.3394, 0.6028], ["Si", 0.33, 0.6681, 0.5998], ["Si", 0.3353, 0.1688, 0.6019], ["Si", 0.4948, 0.5056, 0.6025], ["Si", 0.6662, 0.8358, 0.5946], ["Si", 0.4981, 0.0025, 0.602], ["Si", 0.6677, 0.3413, 0.6026], ["Si", 0.8351, 0.667, 0.6015], ["Si", 0.8277, 0.1683, 0.6041], ["C", 0.1629, 0.6666, 0.5878], ["C", 0.3333, 0.0018, 0.5877], ["C", 0.1655, 0.1685, 0.5898], ["C", 0.3315, 0.5032, 0.5871], ["C", 0.4999, 0.8363, 0.5874], ["C", 0.4996, 0.3395, 0.5891], ["C", 0.6666, 0.6684, 0.5889], ["C", 0.8337, 0.0039, 0.5891], ["C", 0.664, 0.17, 0.5894], ["C", 0.8318, 0.5019, 0.5866], ["C", 0.0017, 0.8358, 0.5893], ["C", 0.9975, 0.3338, 0.5904], ["Si", 0.165, 0.6661, 0.5466], ["Si", 0.3333, 0.0005, 0.5466], ["Si", 0.1665, 0.1668, 0.5474], ["Si", 0.3325, 0.4998, 0.5462], ["Si", 0.4997, 0.8339, 0.5456], ["Si", 0.4999, 0.3344, 0.5472], ["Si", 0.6664, 0.666, 0.5462], ["Si", 0.8341, 0.0015, 0.5464], ["Si", 0.6662, 0.1678, 0.5473], ["Si", 0.8334, 0.5002, 0.5463], ["Si", 0.0011, 0.8338, 0.5472], ["Si", 0.9994, 0.3336, 0.5477], ["C", 0.1667, 0.5, 0.5331], ["C", 0.3333, 0.8333, 0.5331], ["C", 0.1667, 1.0, 0.5331], ["C", 0.3333, 0.3333, 0.5331], ["C", 0.5, 0.6667, 0.5331], ["C", 0.5, 0.1667, 0.5331], ["C", 0.6667, 0.5, 0.5331], ["C", 0.8333, 0.8333, 0.5331], ["C", 0.6667, 1.0, 0.5331], ["C", 0.8333, 0.3333, 0.5331], ["C", 0.0, 0.6667, 0.5331], ["C", 0.0, 0.1667, 0.5331], ["Si", 0.1667, 0.5, 0.4915], ["Si", 0.3333, 0.8333, 0.4915], ["Si", 0.1667, 1.0, 0.4915], ["Si", 0.3333, 0.3333, 0.4915], ["Si", 0.5, 0.6667, 0.4915], ["Si", 0.5, 0.1667, 0.4915], ["Si", 0.6667, 0.5, 0.4915], ["Si", 0.8333, 0.8333, 0.4915], ["Si", 0.6667, 1.0, 0.4915], ["Si", 0.8333, 0.3333, 0.4915], ["Si", 0.0, 0.6667, 0.4915], ["Si", 0.0, 0.1667, 0.4915], ["C", 0.1667, 0.6667, 0.4776], ["C", 0.3333, 0.0, 0.4776], ["C", 0.1667, 0.1667, 0.4776], ["C", 0.3333, 0.5, 0.4776], ["C", 0.5, 0.8333, 0.4776], ["C", 0.5, 0.3333, 0.4776], ["C", 0.6667, 0.6667, 0.4776], ["C", 0.8333, 0.0, 0.4776], ["C", 0.6667, 0.1667, 0.4776], ["C", 0.8333, 0.5, 0.4776], ["C", 0.0, 0.8333, 0.4776], ["C", 0.0, 0.3333, 0.4776], ["Si", 0.1667, 0.6667, 0.4362], ["Si", 0.3333, 0.0, 0.4362], ["Si", 0.1667, 0.1667, 0.4362], ["Si", 0.3333, 0.5, 0.4362], ["Si", 0.5, 0.8333, 0.4362], ["Si", 0.5, 0.3333, 0.4362], ["Si", 0.6667, 0.6667, 0.4362], ["Si", 0.8333, 0.0, 0.4362], ["Si", 0.6667, 0.1667, 0.4362], ["Si", 0.8333, 0.5, 0.4362], ["Si", 0.0, 0.8333, 0.4362], ["Si", 0.0, 0.3333, 0.4362], ["C", 1.0, 0.5, 0.4225], ["C", 0.1667, 0.8333, 0.4225], ["C", 0.0, 0.0, 0.4225], ["C", 0.1667, 0.3333, 0.4225], ["C", 0.3333, 0.6667, 0.4225], ["C", 0.3333, 0.1667, 0.4225], ["C", 0.5, 0.5, 0.4225], ["C", 0.6667, 0.8333, 0.4225], ["C", 0.5, 1.0, 0.4225], ["C", 0.6667, 0.3333, 0.4225], ["C", 0.8333, 0.6667, 0.4225], ["C", 0.8333, 0.1667, 0.4225], ["Si", 1.0, 0.5, 0.3809], ["Si", 0.1667, 0.8333, 0.3809], ["Si", 0.0, 0.0, 0.3809], ["Si", 0.1667, 0.3333, 0.3809], ["Si", 0.3333, 0.6667, 0.3809], ["Si", 0.3333, 0.1667, 0.3809], ["Si", 0.5, 0.5, 0.3809], ["Si", 0.6667, 0.8333, 0.3809], ["Si", 0.5, 1.0, 0.3809], ["Si", 0.6667, 0.3333, 0.3809], ["Si", 0.8333, 0.6667, 0.3809], ["Si", 0.8333, 0.1667, 0.3809], ["C", 0.1667, 0.6667, 0.367], ["C", 0.3333, 0.0, 0.367], ["C", 0.1667, 0.1667, 0.367], ["C", 0.3333, 0.5, 0.367], ["C", 0.5, 0.8333, 0.367], ["C", 0.5, 0.3333, 0.367], ["C", 0.6667, 0.6667, 0.367], ["C", 0.8333, 0.0, 0.367], ["C", 0.6667, 0.1667, 0.367], ["C", 0.8333, 0.5, 0.367], ["C", 0.0, 0.8333, 0.367], ["C", 0.0, 0.3333, 0.367], ["H", 0.1667, 0.6667, 0.3435], ["H", 0.3333, 0.0, 0.3435], ["H", 0.1667, 0.1667, 0.3435], ["H", 0.3333, 0.5, 0.3435], ["H", 0.5, 0.8333, 0.3435], ["H", 0.5, 0.3333, 0.3435], ["H", 0.6667, 0.6667, 0.3435], ["H", 0.8333, 0.0, 0.3435], ["H", 0.6667, 0.1667, 0.3435], ["H", 0.8333, 0.5, 0.3435], ["H", 0.0, 0.8333, 0.3435], ["H", 0.0, 0.3333, 0.3435], ["Si", 0.0019, 0.5008, 0.0015], ["Si", 0.1667, 0.8317, 0.9993], ["Si", 0.9967, 0.0027, 0.9984], ["Si", 0.1669, 0.3334, 0.9984], ["Si", 0.3408, 0.6698, 0.9978], ["Si", 0.33, 0.1621, 0.9997], ["Si", 0.5042, 0.4985, 0.9981], ["Si", 0.6738, 0.841, 0.9978], ["Si", 0.5032, 0.0042, 0.0004], ["Si", 0.6657, 0.3338, 0.0023], ["Si", 0.8365, 0.6667, 0.9993], ["Si", 0.8317, 0.1716, 0.0019], ["C", 0.1721, 0.6681, 0.0134], ["C", 0.3329, 0.9973, 0.0132], ["C", 0.1643, 0.1657, 0.0131], ["C", 0.3365, 0.5009, 0.0118], ["C", 0.5049, 0.8362, 0.0123], ["C", 0.4971, 0.3318, 0.0138], ["C", 0.6694, 0.6696, 0.0116], ["C", 0.8348, 0.0038, 0.0137], ["C", 0.6657, 0.1681, 0.0162], ["C", 0.8342, 0.5015, 0.0147], ["C", 0.0008, 0.8366, 0.0126], ["C", 0.0025, 0.3351, 0.0138], ["Si", 0.1684, 0.6673, 0.0551], ["Si", 0.333, 0.9992, 0.0551], ["Si", 0.1657, 0.1662, 0.0549], ["Si", 0.3339, 0.5001, 0.0543], ["Si", 0.501, 0.8337, 0.0547], ["Si", 0.4989, 0.3331, 0.0553], ["Si", 0.6671, 0.6673, 0.0544], ["Si", 0.8336, 0.0003, 0.0553], ["Si", 0.6662, 0.1666, 0.0564], ["Si", 0.8335, 0.5005, 0.0558], ["Si", 0.0003, 0.8344, 0.0548], ["Si", 0.0008, 0.3337, 0.0554], ["C", 0.1667, 0.5, 0.069], ["C", 0.3333, 0.8333, 0.069], ["C", 0.1667, 1.0, 0.069], ["C", 0.3333, 0.3333, 0.069], ["C", 0.5, 0.6667, 0.069], ["C", 0.5, 0.1667, 0.069], ["C", 0.6667, 0.5, 0.069], ["C", 0.8333, 0.8333, 0.069], ["C", 0.6667, 1.0, 0.069], ["C", 0.8333, 0.3333, 0.069], ["C", 0.0, 0.6667, 0.069], ["C", 0.0, 0.1667, 0.069], ["Si", 0.1667, 0.5, 0.1106], ["Si", 0.3333, 0.8333, 0.1106], ["Si", 0.1667, 1.0, 0.1106], ["Si", 0.3333, 0.3333, 0.1106], ["Si", 0.5, 0.6667, 0.1106], ["Si", 0.5, 0.1667, 0.1106], ["Si", 0.6667, 0.5, 0.1106], ["Si", 0.8333, 0.8333, 0.1106], ["Si", 0.6667, 1.0, 0.1106], ["Si", 0.8333, 0.3333, 0.1106], ["Si", 0.0, 0.6667, 0.1106], ["Si", 0.0, 0.1667, 0.1106], ["C", 0.1667, 0.6667, 0.1245], ["C", 0.3333, 0.0, 0.1245], ["C", 0.1667, 0.1667, 0.1245], ["C", 0.3333, 0.5, 0.1245], ["C", 0.5, 0.8333, 0.1245], ["C", 0.5, 0.3333, 0.1245], ["C", 0.6667, 0.6667, 0.1245], ["C", 0.8333, 0.0, 0.1245], ["C", 0.6667, 0.1667, 0.1245], ["C", 0.8333, 0.5, 0.1245], ["C", 0.0, 0.8333, 0.1245], ["C", 0.0, 0.3333, 0.1245], ["Si", 0.1667, 0.6667, 0.166], ["Si", 0.3333, 0.0, 0.166], ["Si", 0.1667, 0.1667, 0.166], ["Si", 0.3333, 0.5, 0.166], ["Si", 0.5, 0.8333, 0.166], ["Si", 0.5, 0.3333, 0.166], ["Si", 0.6667, 0.6667, 0.166], ["Si", 0.8333, 0.0, 0.166], ["Si", 0.6667, 0.1667, 0.166], ["Si", 0.8333, 0.5, 0.166], ["Si", 0.0, 0.8333, 0.166], ["Si", 0.0, 0.3333, 0.166], ["C", 1.0, 0.5, 0.1797], ["C", 0.1667, 0.8333, 0.1797], ["C", 0.0, 0.0, 0.1797], ["C", 0.1667, 0.3333, 0.1797], ["C", 0.3333, 0.6667, 0.1797], ["C", 0.3333, 0.1667, 0.1797], ["C", 0.5, 0.5, 0.1797], ["C", 0.6667, 0.8333, 0.1797], ["C", 0.5, 1.0, 0.1797], ["C", 0.6667, 0.3333, 0.1797], ["C", 0.8333, 0.6667, 0.1797], ["C", 0.8333, 0.1667, 0.1797], ["Si", 1.0, 0.5, 0.2213], ["Si", 0.1667, 0.8333, 0.2213], ["Si", 0.0, 0.0, 0.2213], ["Si", 0.1667, 0.3333, 0.2213], ["Si", 0.3333, 0.6667, 0.2213], ["Si", 0.3333, 0.1667, 0.2213], ["Si", 0.5, 0.5, 0.2213], ["Si", 0.6667, 0.8333, 0.2213], ["Si", 0.5, 1.0, 0.2213], ["Si", 0.6667, 0.3333, 0.2213], ["Si", 0.8333, 0.6667, 0.2213], ["Si", 0.8333, 0.1667, 0.2213], ["C", 0.1667, 0.6667, 0.2352], ["C", 0.3333, 0.0, 0.2352], ["C", 0.1667, 0.1667, 0.2352], ["C", 0.3333, 0.5, 0.2352], ["C", 0.5, 0.8333, 0.2352], ["C", 0.5, 0.3333, 0.2352], ["C", 0.6667, 0.6667, 0.2352], ["C", 0.8333, 0.0, 0.2352], ["C", 0.6667, 0.1667, 0.2352], ["C", 0.8333, 0.5, 0.2352], ["C", 0.0, 0.8333, 0.2352], ["C", 0.0, 0.3333, 0.2352], ["H", 0.1667, 0.6667, 0.2587], ["H", 0.3333, 0.0, 0.2587], ["H", 0.1667, 0.1667, 0.2587], ["H", 0.3333, 0.5, 0.2587], ["H", 0.5, 0.8333, 0.2587], ["H", 0.5, 0.3333, 0.2587], ["H", 0.6667, 0.6667, 0.2587], ["H", 0.8333, 0.0, 0.2587], ["H", 0.6667, 0.1667, 0.2587], ["H", 0.8333, 0.5, 0.2587], ["H", 0.0, 0.8333, 0.2587], ["H", 0.0, 0.3333, 0.2587], ["Si", 0.832, 0.9471, 0.9373], ["O", 0.8063, 0.4993, 0.8587], ["O", 0.6867, 0.3665, 0.6381], ["O", 0.9084, 0.8843, 0.6942], ["Si", 0.3998, 0.6915, 0.9268], ["O", 0.4801, 0.5283, 0.6376], ["O", 0.3505, 0.1667, 0.637], ["O", 0.0971, 0.7097, 0.7605], ["Si", 0.6662, 0.1801, 0.9533], ["Si", 0.8284, 0.5099, 0.6533], ["Si", 0.076, 0.7665, 0.7934], ["O", 0.5488, 0.3271, 0.858], ["O", 0.8625, 0.71, 0.7375], ["Hf", 0.0355, 0.044, 0.7912], ["Si", 0.3377, 0.4536, 0.66], ["O", 0.8165, 0.8376, 0.9114], ["O", 0.8009, 0.928, 0.8579], ["O", 0.0004, 0.7744, 0.8637], ["Si", 0.339, 0.8304, 0.6514], ["O", 0.9733, 0.8347, 0.7954], ["O", 0.3638, 0.3434, 0.6789], ["O", 0.4914, 0.6096, 0.9163], ["O", 0.6287, 0.6155, 0.8624], ["O", 0.489, 0.8033, 0.8529], ["Si", 0.8769, 0.8624, 0.73], ["O", 0.6871, 0.2056, 0.9189], ["O", 0.5091, 0.8412, 0.9115], ["O", 0.8459, 0.0833, 0.9172], ["O", 0.0069, 0.628, 0.9169], ["O", 0.5243, 0.0309, 0.9646], ["O", 0.3065, 0.5502, 0.8244], ["O", 0.9182, 0.135, 0.7965], ["Si", 0.8209, 0.2074, 0.9013], ["O", 0.8045, 0.1508, 0.6392], ["O", 0.1606, 0.3225, 0.9629], ["O", 0.3162, 0.5491, 0.684], ["O", 0.5146, 0.919, 0.7354], ["O", 0.4426, 0.1587, 0.6915], ["O", 0.2391, 0.5933, 0.9119], ["Si", 0.2627, 0.644, 0.7018], ["O", 0.8236, 0.5312, 0.6872], ["O", 0.48, 0.9743, 0.6375], ["Hf", 0.9432, 0.5904, 0.7246], ["Hf", 0.4242, 0.8978, 0.8262], ["O", 0.3188, 0.0104, 0.7394], ["O", 0.7005, 0.8646, 0.9618], ["O", 0.2494, 0.8887, 0.7982], ["Si", 0.7716, 0.2539, 0.7278], ["O", 0.3712, 0.3308, 0.9172], ["O", 0.1167, 0.0562, 0.837], ["O", 0.3003, 0.3402, 0.858], ["Si", 0.3333, 0.1837, 0.672], ["O", 0.0934, 0.4108, 0.7829], ["O", 0.8045, 0.2669, 0.6917], ["Si", 0.5135, 0.4754, 0.9271], ["O", 0.3454, 0.8068, 0.6858], ["O", 0.336, 0.6901, 0.6352], ["O", 0.4303, 0.4791, 0.7753], ["Si", 0.0748, 0.5351, 0.9018], ["O", 0.1709, 0.0687, 0.681], ["Hf", 0.3009, 0.5557, 0.7797], ["Si", 0.9666, 0.3, 0.8054], ["O", 0.7171, 0.8447, 0.7343], ["O", 0.9983, 0.9992, 0.7483], ["O", 0.1039, 0.0756, 0.9025], ["O", 0.9735, 0.361, 0.9051], ["O", 0.6617, 0.3194, 0.9666], ["O", 0.1973, 0.8356, 0.6381], ["O", 0.6879, 0.9851, 0.6882], ["Si", 0.0005, 0.6556, 0.9513], ["O", 0.4134, 0.2808, 0.7428], ["O", 0.0975, 0.5996, 0.6988], ["O", 0.9804, 0.0092, 0.9606], ["O", 0.2978, 0.6481, 0.7368], ["O", 0.8302, 0.6501, 0.6368], ["O", 0.7625, 0.1847, 0.868], ["Si", 0.445, 0.1621, 0.7274], ["O", 0.0508, 0.3182, 0.8378], ["O", 0.609, 0.2127, 0.7352], ["O", 0.492, 0.282, 0.802], ["O", 0.9693, 0.505, 0.6381], ["Hf", 0.6244, 0.7882, 0.8796], ["O", 0.859, 0.6622, 0.9633], ["Si", 0.2195, 0.4091, 0.8425], ["O", 0.0813, 0.5739, 0.867], ["Hf", 0.3288, 0.8471, 0.7562], ["O", 0.3637, 0.6809, 0.962], ["O", 0.3099, 0.1411, 0.9645], ["O", 0.4066, 0.0575, 0.8474], ["Hf", 0.9799, 0.9436, 0.8716], ["O", 0.1959, 0.3644, 0.6382], ["Si", 0.8146, 0.1387, 0.6751], ["Si", 0.6548, 0.4869, 0.8725], ["O", 0.6483, 0.4836, 0.9086], ["O", 0.1434, 0.8046, 0.9632], ["Hf", 0.6642, 0.2308, 0.8367], ["O", 0.3992, 0.7685, 0.7889], ["O", 0.9717, 0.1512, 0.6799], ["O", 0.5235, 0.4923, 0.9627], ["O", 0.0013, 0.5152, 0.9658], ["Hf", 0.3394, 0.193, 0.8366], ["Si", 0.9747, 0.6235, 0.8516], ["Si", 0.0065, 0.0218, 0.6743], ["O", 0.0215, 0.6361, 0.8171], ["Hf", 0.1978, 0.1904, 0.9371], ["O", 0.7916, 0.1196, 0.7376], ["Si", 0.6714, 0.9608, 0.7247], ["Si", 0.4052, 0.3171, 0.7768], ["O", 0.8363, 0.3307, 0.811], ["O", 0.8737, 0.4045, 0.7433], ["O", 0.9809, 0.9867, 0.6387], ["O", 0.5974, 0.059, 0.8115], ["O", 0.2428, 0.2134, 0.792], ["O", 0.8101, 0.1794, 0.9666]]}, "structure_after_r2scan": {"lattice_angstrom": [[9.228, 5.328, 0.0], [-9.228, 5.328, 0.0], [0.0, 0.0, 45.511]], "sites_fractional": [["Si", 0.9946, 0.4999, 0.6028], ["Si", 0.1699, 0.8327, 0.6027], ["Si", 0.9993, 0.9962, 0.6037], ["Si", 0.1685, 0.3367, 0.603], ["Si", 0.3301, 0.6657, 0.6], ["Si", 0.3353, 0.1664, 0.6025], ["Si", 0.494, 0.5014, 0.603], ["Si", 0.6658, 0.8336, 0.595], ["Si", 0.4982, 0.0005, 0.6023], ["Si", 0.6678, 0.3383, 0.6028], ["Si", 0.835, 0.6645, 0.6021], ["Si", 0.829, 0.1655, 0.6043], ["C", 0.1631, 0.6645, 0.5879], ["C", 0.3333, 0.0002, 0.5879], ["C", 0.1655, 0.1661, 0.59], ["C", 0.3317, 0.5009, 0.5873], ["C", 0.4999, 0.8344, 0.5874], ["C", 0.4996, 0.3364, 0.5892], ["C", 0.666, 0.6659, 0.5893], ["C", 0.8341, 0.0012, 0.5891], ["C", 0.6649, 0.1676, 0.5897], ["C", 0.8319, 0.4998, 0.5868], ["C", 0.0016, 0.8328, 0.5893], ["C", 0.9978, 0.3318, 0.5903], ["Si", 0.1649, 0.6655, 0.5468], ["Si", 0.3333, 0.0003, 0.5469], ["Si", 0.1665, 0.1662, 0.5477], ["Si", 0.3324, 0.4994, 0.5465], ["Si", 0.4998, 0.8337, 0.5457], ["Si", 0.4998, 0.3339, 0.5474], ["Si", 0.6663, 0.6656, 0.5464], ["Si", 0.8341, 0.001, 0.5465], ["Si", 0.6662, 0.1674, 0.5475], ["Si", 0.8335, 0.4999, 0.5465], ["Si", 0.0013, 0.8331, 0.5474], ["Si", 0.9994, 0.3332, 0.5478], ["C", 0.1667, 0.5, 0.5331], ["C", 0.3333, 0.8333, 0.5331], ["C", 0.1667, 1.0, 0.5331], ["C", 0.3333, 0.3333, 0.5331], ["C", 0.5, 0.6667, 0.5331], ["C", 0.5, 0.1667, 0.5331], ["C", 0.6667, 0.5, 0.5331], ["C", 0.8333, 0.8333, 0.5331], ["C", 0.6667, 1.0, 0.5331], ["C", 0.8333, 0.3333, 0.5331], ["C", 0.0, 0.6667, 0.5331], ["C", 0.0, 0.1667, 0.5331], ["Si", 0.1667, 0.5, 0.4915], ["Si", 0.3333, 0.8333, 0.4915], ["Si", 0.1667, 1.0, 0.4915], ["Si", 0.3333, 0.3333, 0.4915], ["Si", 0.5, 0.6667, 0.4915], ["Si", 0.5, 0.1667, 0.4915], ["Si", 0.6667, 0.5, 0.4915], ["Si", 0.8333, 0.8333, 0.4915], ["Si", 0.6667, 1.0, 0.4915], ["Si", 0.8333, 0.3333, 0.4915], ["Si", 0.0, 0.6667, 0.4915], ["Si", 0.0, 0.1667, 0.4915], ["C", 0.1667, 0.6667, 0.4776], ["C", 0.3333, 0.0, 0.4776], ["C", 0.1667, 0.1667, 0.4776], ["C", 0.3333, 0.5, 0.4776], ["C", 0.5, 0.8333, 0.4776], ["C", 0.5, 0.3333, 0.4776], ["C", 0.6667, 0.6667, 0.4776], ["C", 0.8333, 0.0, 0.4776], ["C", 0.6667, 0.1667, 0.4776], ["C", 0.8333, 0.5, 0.4776], ["C", 0.0, 0.8333, 0.4776], ["C", 0.0, 0.3333, 0.4776], ["Si", 0.1667, 0.6667, 0.4362], ["Si", 0.3333, 0.0, 0.4362], ["Si", 0.1667, 0.1667, 0.4362], ["Si", 0.3333, 0.5, 0.4362], ["Si", 0.5, 0.8333, 0.4362], ["Si", 0.5, 0.3333, 0.4362], ["Si", 0.6667, 0.6667, 0.4362], ["Si", 0.8333, 0.0, 0.4362], ["Si", 0.6667, 0.1667, 0.4362], ["Si", 0.8333, 0.5, 0.4362], ["Si", 0.0, 0.8333, 0.4362], ["Si", 0.0, 0.3333, 0.4362], ["C", 1.0, 0.5, 0.4225], ["C", 0.1667, 0.8333, 0.4225], ["C", 0.0, 0.0, 0.4225], ["C", 0.1667, 0.3333, 0.4225], ["C", 0.3333, 0.6667, 0.4225], ["C", 0.3333, 0.1667, 0.4225], ["C", 0.5, 0.5, 0.4225], ["C", 0.6667, 0.8333, 0.4225], ["C", 0.5, 1.0, 0.4225], ["C", 0.6667, 0.3333, 0.4225], ["C", 0.8333, 0.6667, 0.4225], ["C", 0.8333, 0.1667, 0.4225], ["Si", 1.0, 0.5, 0.3809], ["Si", 0.1667, 0.8333, 0.3809], ["Si", 0.0, 0.0, 0.3809], ["Si", 0.1667, 0.3333, 0.3809], ["Si", 0.3333, 0.6667, 0.3809], ["Si", 0.3333, 0.1667, 0.3809], ["Si", 0.5, 0.5, 0.3809], ["Si", 0.6667, 0.8333, 0.3809], ["Si", 0.5, 1.0, 0.3809], ["Si", 0.6667, 0.3333, 0.3809], ["Si", 0.8333, 0.6667, 0.3809], ["Si", 0.8333, 0.1667, 0.3809], ["C", 0.1667, 0.6667, 0.367], ["C", 0.3333, 0.0, 0.367], ["C", 0.1667, 0.1667, 0.367], ["C", 0.3333, 0.5, 0.367], ["C", 0.5, 0.8333, 0.367], ["C", 0.5, 0.3333, 0.367], ["C", 0.6667, 0.6667, 0.367], ["C", 0.8333, 0.0, 0.367], ["C", 0.6667, 0.1667, 0.367], ["C", 0.8333, 0.5, 0.367], ["C", 0.0, 0.8333, 0.367], ["C", 0.0, 0.3333, 0.367], ["H", 0.1667, 0.6667, 0.3435], ["H", 0.3333, 0.0, 0.3435], ["H", 0.1667, 0.1667, 0.3435], ["H", 0.3333, 0.5, 0.3435], ["H", 0.5, 0.8333, 0.3435], ["H", 0.5, 0.3333, 0.3435], ["H", 0.6667, 0.6667, 0.3435], ["H", 0.8333, 0.0, 0.3435], ["H", 0.6667, 0.1667, 0.3435], ["H", 0.8333, 0.5, 0.3435], ["H", 0.0, 0.8333, 0.3435], ["H", 0.0, 0.3333, 0.3435], ["Si", 0.001, 0.4989, 0.0018], ["Si", 0.1655, 0.8298, 0.9996], ["Si", 0.996, 0.0008, 0.9989], ["Si", 0.1662, 0.3314, 0.9987], ["Si", 0.3395, 0.6679, 0.9981], ["Si", 0.329, 0.1605, 1.0], ["Si", 0.5033, 0.4967, 0.9985], ["Si", 0.6728, 0.839, 0.9982], ["Si", 0.5022, 0.0026, 0.0007], ["Si", 0.6653, 0.3323, 0.0024], ["Si", 0.8356, 0.6648, 0.9997], ["Si", 0.8311, 0.1697, 0.0021], ["C", 0.1713, 0.6665, 0.0136], ["C", 0.332, 0.9958, 0.0134], ["C", 0.1639, 0.1644, 0.0135], ["C", 0.3359, 0.4994, 0.0119], ["C", 0.5038, 0.8347, 0.0125], ["C", 0.4968, 0.3303, 0.0139], ["C", 0.6685, 0.6679, 0.0118], ["C", 0.8341, 0.0024, 0.0139], ["C", 0.6653, 0.1668, 0.0164], ["C", 0.8332, 0.4997, 0.0149], ["C", 0.0, 0.8352, 0.0129], ["C", 0.0019, 0.3335, 0.0139], ["Si", 0.1684, 0.6669, 0.055], ["Si", 0.3328, 0.9988, 0.0551], ["Si", 0.1656, 0.1659, 0.0549], ["Si", 0.3338, 0.4998, 0.0543], ["Si", 0.5008, 0.8334, 0.0546], ["Si", 0.4988, 0.3326, 0.0552], ["Si", 0.667, 0.667, 0.0544], ["Si", 0.8335, 0.0002, 0.0553], ["Si", 0.6661, 0.1664, 0.0564], ["Si", 0.8331, 0.5, 0.0557], ["Si", 0.0001, 0.8342, 0.0548], ["Si", 0.0007, 0.3334, 0.0554], ["C", 0.1667, 0.5, 0.069], ["C", 0.3333, 0.8333, 0.069], ["C", 0.1667, 1.0, 0.069], ["C", 0.3333, 0.3333, 0.069], ["C", 0.5, 0.6667, 0.069], ["C", 0.5, 0.1667, 0.069], ["C", 0.6667, 0.5, 0.069], ["C", 0.8333, 0.8333, 0.069], ["C", 0.6667, 1.0, 0.069], ["C", 0.8333, 0.3333, 0.069], ["C", 0.0, 0.6667, 0.069], ["C", 0.0, 0.1667, 0.069], ["Si", 0.1667, 0.5, 0.1106], ["Si", 0.3333, 0.8333, 0.1106], ["Si", 0.1667, 1.0, 0.1106], ["Si", 0.3333, 0.3333, 0.1106], ["Si", 0.5, 0.6667, 0.1106], ["Si", 0.5, 0.1667, 0.1106], ["Si", 0.6667, 0.5, 0.1106], ["Si", 0.8333, 0.8333, 0.1106], ["Si", 0.6667, 1.0, 0.1106], ["Si", 0.8333, 0.3333, 0.1106], ["Si", 0.0, 0.6667, 0.1106], ["Si", 0.0, 0.1667, 0.1106], ["C", 0.1667, 0.6667, 0.1245], ["C", 0.3333, 0.0, 0.1245], ["C", 0.1667, 0.1667, 0.1245], ["C", 0.3333, 0.5, 0.1245], ["C", 0.5, 0.8333, 0.1245], ["C", 0.5, 0.3333, 0.1245], ["C", 0.6667, 0.6667, 0.1245], ["C", 0.8333, 0.0, 0.1245], ["C", 0.6667, 0.1667, 0.1245], ["C", 0.8333, 0.5, 0.1245], ["C", 0.0, 0.8333, 0.1245], ["C", 0.0, 0.3333, 0.1245], ["Si", 0.1667, 0.6667, 0.166], ["Si", 0.3333, 0.0, 0.166], ["Si", 0.1667, 0.1667, 0.166], ["Si", 0.3333, 0.5, 0.166], ["Si", 0.5, 0.8333, 0.166], ["Si", 0.5, 0.3333, 0.166], ["Si", 0.6667, 0.6667, 0.166], ["Si", 0.8333, 0.0, 0.166], ["Si", 0.6667, 0.1667, 0.166], ["Si", 0.8333, 0.5, 0.166], ["Si", 0.0, 0.8333, 0.166], ["Si", 0.0, 0.3333, 0.166], ["C", 1.0, 0.5, 0.1797], ["C", 0.1667, 0.8333, 0.1797], ["C", 0.0, 0.0, 0.1797], ["C", 0.1667, 0.3333, 0.1797], ["C", 0.3333, 0.6667, 0.1797], ["C", 0.3333, 0.1667, 0.1797], ["C", 0.5, 0.5, 0.1797], ["C", 0.6667, 0.8333, 0.1797], ["C", 0.5, 1.0, 0.1797], ["C", 0.6667, 0.3333, 0.1797], ["C", 0.8333, 0.6667, 0.1797], ["C", 0.8333, 0.1667, 0.1797], ["Si", 1.0, 0.5, 0.2213], ["Si", 0.1667, 0.8333, 0.2213], ["Si", 0.0, 0.0, 0.2213], ["Si", 0.1667, 0.3333, 0.2213], ["Si", 0.3333, 0.6667, 0.2213], ["Si", 0.3333, 0.1667, 0.2213], ["Si", 0.5, 0.5, 0.2213], ["Si", 0.6667, 0.8333, 0.2213], ["Si", 0.5, 1.0, 0.2213], ["Si", 0.6667, 0.3333, 0.2213], ["Si", 0.8333, 0.6667, 0.2213], ["Si", 0.8333, 0.1667, 0.2213], ["C", 0.1667, 0.6667, 0.2352], ["C", 0.3333, 0.0, 0.2352], ["C", 0.1667, 0.1667, 0.2352], ["C", 0.3333, 0.5, 0.2352], ["C", 0.5, 0.8333, 0.2352], ["C", 0.5, 0.3333, 0.2352], ["C", 0.6667, 0.6667, 0.2352], ["C", 0.8333, 0.0, 0.2352], ["C", 0.6667, 0.1667, 0.2352], ["C", 0.8333, 0.5, 0.2352], ["C", 0.0, 0.8333, 0.2352], ["C", 0.0, 0.3333, 0.2352], ["H", 0.1667, 0.6667, 0.2587], ["H", 0.3333, 0.0, 0.2587], ["H", 0.1667, 0.1667, 0.2587], ["H", 0.3333, 0.5, 0.2587], ["H", 0.5, 0.8333, 0.2587], ["H", 0.5, 0.3333, 0.2587], ["H", 0.6667, 0.6667, 0.2587], ["H", 0.8333, 0.0, 0.2587], ["H", 0.6667, 0.1667, 0.2587], ["H", 0.8333, 0.5, 0.2587], ["H", 0.0, 0.8333, 0.2587], ["H", 0.0, 0.3333, 0.2587], ["Si", 0.8307, 0.942, 0.9378], ["O", 0.801, 0.4879, 0.8586], ["O", 0.6873, 0.3617, 0.6383], ["O", 0.908, 0.8647, 0.6938], ["Si", 0.3981, 0.6866, 0.9272], ["O", 0.4767, 0.5152, 0.6383], ["O", 0.3507, 0.1646, 0.6376], ["O", 0.0969, 0.6979, 0.7602], ["Si", 0.6651, 0.1767, 0.9534], ["Si", 0.8288, 0.5045, 0.6535], ["Si", 0.0743, 0.7528, 0.7934], ["O", 0.5431, 0.3134, 0.8597], ["O", 0.8557, 0.691, 0.7381], ["Hf", 0.0403, 0.0315, 0.7908], ["Si", 0.3336, 0.4431, 0.6603], ["O", 0.8151, 0.8309, 0.9123], ["O", 0.7988, 0.9199, 0.8589], ["O", 0.9945, 0.7627, 0.8637], ["Si", 0.3397, 0.8273, 0.6516], ["O", 0.9727, 0.8221, 0.7957], ["O", 0.3471, 0.3277, 0.6802], ["O", 0.4898, 0.6042, 0.9171], ["O", 0.6242, 0.6043, 0.8633], ["O", 0.4832, 0.7903, 0.8541], ["Si", 0.8738, 0.8446, 0.7298], ["O", 0.685, 0.1985, 0.919], ["O", 0.5102, 0.8365, 0.9124], ["O", 0.8453, 0.0783, 0.9176], ["O", 0.0063, 0.6237, 0.9172], ["O", 0.5228, 0.0295, 0.965], ["O", 0.298, 0.5438, 0.8248], ["O", 0.9214, 0.1196, 0.797], ["Si", 0.819, 0.2014, 0.9013], ["O", 0.8113, 0.1455, 0.6394], ["O", 0.16, 0.3173, 0.9632], ["O", 0.3183, 0.545, 0.6837], ["O", 0.5164, 0.9078, 0.7352], ["O", 0.4451, 0.1563, 0.6921], ["O", 0.2373, 0.5873, 0.9123], ["Si", 0.265, 0.6395, 0.7017], ["O", 0.8224, 0.5179, 0.6876], ["O", 0.4803, 0.9715, 0.6379], ["Hf", 0.944, 0.5786, 0.725], ["Hf", 0.423, 0.885, 0.8267], ["O", 0.3289, 0.0089, 0.741], ["O", 0.6999, 0.8617, 0.9623], ["O", 0.2471, 0.874, 0.7984], ["Si", 0.78, 0.2433, 0.7278], ["O", 0.3676, 0.3264, 0.9179], ["O", 0.1154, 0.0461, 0.8369], ["O", 0.2988, 0.3327, 0.8572], ["Si", 0.3305, 0.1735, 0.6728], ["O", 0.0957, 0.3935, 0.7831], ["O", 0.8162, 0.2587, 0.692], ["Si", 0.5118, 0.4696, 0.9276], ["O", 0.3481, 0.8034, 0.6859], ["O", 0.3371, 0.6878, 0.6354], ["O", 0.4297, 0.4669, 0.7782], ["Si", 0.0726, 0.5291, 0.9022], ["O", 0.171, 0.0481, 0.6812], ["Hf", 0.3008, 0.5448, 0.7803], ["Si", 0.9651, 0.2839, 0.8053], ["O", 0.7151, 0.8299, 0.7332], ["O", 0.9965, 0.9813, 0.7478], ["O", 0.1041, 0.0645, 0.9027], ["O", 0.9713, 0.3551, 0.9062], ["O", 0.6623, 0.3168, 0.9666], ["O", 0.1976, 0.8322, 0.6384], ["O", 0.6907, 0.9761, 0.6877], ["Si", 0.9993, 0.6526, 0.9515], ["O", 0.4326, 0.2826, 0.7438], ["O", 0.1007, 0.5976, 0.6985], ["O", 0.9793, 0.0057, 0.961], ["O", 0.298, 0.6388, 0.7366], ["O", 0.83, 0.6452, 0.6374], ["O", 0.7619, 0.1813, 0.868], ["Si", 0.4541, 0.1585, 0.728], ["O", 0.0464, 0.3066, 0.8383], ["O", 0.6174, 0.203, 0.7347], ["O", 0.5022, 0.2752, 0.8034], ["O", 0.9704, 0.5018, 0.6382], ["Hf", 0.6228, 0.7794, 0.8802], ["O", 0.8586, 0.6596, 0.9637], ["Si", 0.2151, 0.4004, 0.8425], ["O", 0.0763, 0.5642, 0.8674], ["Hf", 0.3308, 0.8377, 0.7564], ["O", 0.3617, 0.6774, 0.9623], ["O", 0.3056, 0.1371, 0.9649], ["O", 0.4036, 0.0446, 0.8474], ["Hf", 0.9784, 0.9346, 0.8718], ["O", 0.1922, 0.3592, 0.6384], ["Si", 0.8211, 0.1288, 0.6751], ["Si", 0.6499, 0.4751, 0.873], ["O", 0.6457, 0.4748, 0.9094], ["O", 0.1414, 0.8011, 0.9636], ["Hf", 0.6615, 0.2221, 0.8359], ["O", 0.4011, 0.7591, 0.7887], ["O", 0.9748, 0.1349, 0.6806], ["O", 0.5235, 0.4884, 0.9631], ["O", 0.9998, 0.5128, 0.9661], ["Hf", 0.3389, 0.1819, 0.8371], ["Si", 0.9696, 0.6122, 0.8514], ["Si", 0.0068, 0.004, 0.6744], ["O", 0.017, 0.6221, 0.8171], ["Hf", 0.1938, 0.1837, 0.9372], ["O", 0.795, 0.106, 0.7377], ["Si", 0.6725, 0.9489, 0.7242], ["Si", 0.4144, 0.3085, 0.7781], ["O", 0.8353, 0.3159, 0.8103], ["O", 0.8822, 0.3938, 0.7435], ["O", 0.9811, 0.9754, 0.6387], ["O", 0.5984, 0.045, 0.8127], ["O", 0.2513, 0.1949, 0.7916], ["O", 0.8084, 0.1759, 0.9669]]}, "definitions": "The barrier for holes is the channel's valence edge less the insulator's, and that for electrons is the insulator's conduction edge less the channel's. By our own rule, the glass's valence edge passes over one filled level for every 20 anions, which in oxides usually puts it 0.2 to 0.7 eV under the highest, and with nitrogen can put it further. Its conduction edge passes over up to as many empty levels that are spread over fewer than ten atoms.", "run_times": ["r²SCAN and HSE06 on the channel's crystal (8 atoms): 8 s on 16 vCPUs (Intel Xeon).", "melt, quench and vibrations of the glass with PET-MAD, 6 runs (111 atoms): 2,100 to 2,562 s each on 4 vCPUs (AMD EPYC).", "r²SCAN relaxation of the glass in the DFT code, 6 runs (111 atoms): 136 to 384 s each on 16 vCPUs (AMD EPYC, Intel Xeon).", "levels of the glass in the DFT code, once with HSE06 and twice with dielectric-dependent PBE0, 6 runs (111 atoms): 381 to 595 s each on 16 vCPUs (AMD EPYC, Intel Xeon).", "melt and quench of the insulator on the channel with PET-MAD, 10 runs (282 atoms): 1,130 to 2,326 s each on 16 vCPUs (AMD EPYC).", "r²SCAN relaxation of the stack in the DFT code, 10 runs (378 atoms): 210 to 433 s each on 16 vCPUs (AMD EPYC, Intel Xeon)."]}